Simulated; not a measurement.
{"formula": "Bi4MnS7", "space_group": "C2/m", "property": "infrared spectrum", "method": {"name": "r²SCAN+rVV10, from the harmonic vibrations at Γ and the Born charges, with those charges from Berry phases, and with the electronic permittivity in PBEsol+U (U = 3.9 eV on Mn)", "program": "dft", "known_error": "In our tests of r²SCAN on 200 measured infrared and Raman lines of 41 crystals, half of the frequencies were within 1.6% and nine in ten within 7%, soft ones worst, but no intensity was compared with a measurement; none of those tests was on a magnet."}, "notes": ["By symmetry, the optical modes are 10Ag + 5Bg, seen in Raman spectra alone; and 6Au + 12Bu, seen in infrared spectra alone.", "Only a few kinds of bond are examined in naming a mode's motion, so it may also stretch others.", "The magnetic order has less symmetry than the atoms, and the modes are averaged over its domains, so any splitting that it causes is left out.", "The lines are at their harmonic, transverse frequencies. Stability away from Γ wasn't calculated. Intensities are areas, averaged over directions and for a mole of the formula as it's written. A relative one has the largest as 100, and is null where symmetry forbids the line. Brackets give the direction of the field that is absorbed. Only the main shares of the kinetic energy are given.", "The remaining notes are on the crystal's structure and ground state.", "The ground state's two gaps alone don't show whether spin–orbit coupling has inverted the bands.", "Without spin–orbit coupling, the gap in r²SCAN+rVV10 of a compound of Pb, Bi or Po can be far wider than the real one, as it is in PbTe and Bi₂Te₃.", "With spin–orbit coupling a gap in r²SCAN+rVV10 is usually too narrow, unless the bands are inverted, so it needn't be nearer the real one than the gap without.", "r²SCAN+rVV10 can choose the wrong magnetic order, or give one to a crystal that really has none."], "caution": "Some of these results are doubtful; see the notes after them.", "structure": {"cell": {"a": 12.802, "b": 3.957, "c": 11.845, "beta": 104.8}, "sites": [["Bi", "4i", 0.1198, 0, 0.4233], ["Bi", "4i", 0.3171, 0, 0.1624], ["Mn", "2a", 0, 0, 0], ["S", "2d", 0, 0.5, 0.5], ["S", "4i", 0.0314, 0, 0.8041], ["S", "4i", 0.2566, 0, 0.6438], ["S", "4i", 0.3517, 0, 0.9525]], "relaxed_in": "r²SCAN+rVV10", "starting_structure": "a calculated one from the Alexandria database"}, "values": {"infrared_active_lines": 18, "strongest_line_cm-1": 86, "its_intensity_km_per_mol": 4471, "total_intensity_km_per_mol": 11008, "highest_polar_longitudinal_frequency_cm-1": 309, "lines": [{"frequency_cm-1": 24, "symmetry": "Au (∥ b)", "relative_intensity": 1, "raman_active": false, "kinetic_energy": "Bi 84%"}, {"frequency_cm-1": 28, "symmetry": "Bu (⊥ b)", "relative_intensity": 0, "raman_active": false, "kinetic_energy": "Bi 53%, S 42%"}, {"frequency_cm-1": 31, "symmetry": "Bg", "relative_intensity": null, "raman_active": true, "kinetic_energy": "Bi 97%"}, {"frequency_cm-1": 47, "symmetry": "Bu (⊥ b)", "relative_intensity": 3, "raman_active": false, "kinetic_energy": "Bi 74%, S 23%"}, {"frequency_cm-1": 57, "symmetry": "Ag", "relative_intensity": null, "raman_active": true, "kinetic_energy": "Bi 96%"}, {"frequency_cm-1": 64, "symmetry": "Bg", "relative_intensity": null, "raman_active": true, "kinetic_energy": "Bi 99%"}, {"frequency_cm-1": 67, "symmetry": "Bu (⊥ b)", "relative_intensity": 18, "raman_active": false, "kinetic_energy": "S 58%, Bi 42%"}, {"frequency_cm-1": 70, "symmetry": "Au (∥ b)", "relative_intensity": 0, "raman_active": false, "kinetic_energy": "Mn 86%", "motion": "stretches Mn–S"}, {"frequency_cm-1": 82, "symmetry": "Ag", "relative_intensity": null, "raman_active": true, "kinetic_energy": "Bi 91%"}, {"frequency_cm-1": 86, "symmetry": "Au (∥ b)", "relative_intensity": 100, "raman_active": false, "kinetic_energy": "S 79%, Bi 19%"}, {"frequency_cm-1": 86, "symmetry": "Ag", "relative_intensity": null, "raman_active": true, "kinetic_energy": "Bi 94%"}, {"frequency_cm-1": 103, "symmetry": "Bu (⊥ b)", "relative_intensity": 5, "raman_active": false, "kinetic_energy": "Mn 84%", "motion": "stretches Mn–S"}, {"frequency_cm-1": 106, "symmetry": "Au (∥ b)", "relative_intensity": 8, "raman_active": false, "kinetic_energy": "S 88%", "motion": "stretches Mn–S"}, {"frequency_cm-1": 111, "symmetry": "Bu (⊥ b)", "relative_intensity": 29, "raman_active": false, "kinetic_energy": "S 62%, Mn 30%"}, {"frequency_cm-1": 118, "symmetry": "Ag", "relative_intensity": null, "raman_active": true, "kinetic_energy": "Bi 94%"}, {"frequency_cm-1": 160, "symmetry": "Bu (⊥ b)", "relative_intensity": 27, "raman_active": false, "kinetic_energy": "S 80%, Bi 15%"}, {"frequency_cm-1": 171, "symmetry": "Bg", "relative_intensity": null, "raman_active": true, "kinetic_energy": "S 100%", "motion": "stretches Mn–S"}, {"frequency_cm-1": 177, "symmetry": "Ag", "relative_intensity": null, "raman_active": true, "kinetic_energy": "S 93%"}, {"frequency_cm-1": 181, "symmetry": "Bu (⊥ b)", "relative_intensity": 3, "raman_active": false, "kinetic_energy": "S 48%, Mn 26%, Bi 26%"}, {"frequency_cm-1": 192, "symmetry": "Ag", "relative_intensity": null, "raman_active": true, "kinetic_energy": "S 97%"}, {"frequency_cm-1": 194, "symmetry": "Bg", "relative_intensity": null, "raman_active": true, "kinetic_energy": "S 99%"}, {"frequency_cm-1": 205, "symmetry": "Bu (⊥ b)", "relative_intensity": 37, "raman_active": false, "kinetic_energy": "S 85%"}, {"frequency_cm-1": 209, "symmetry": "Bg", "relative_intensity": null, "raman_active": true, "kinetic_energy": "S 97%"}, {"frequency_cm-1": 219, "symmetry": "Au (∥ b)", "relative_intensity": 1, "raman_active": false, "kinetic_energy": "S 99%"}, {"frequency_cm-1": 239, "symmetry": "Ag", "relative_intensity": null, "raman_active": true, "kinetic_energy": "S 93%"}, {"frequency_cm-1": 250, "symmetry": "Au (∥ b)", "relative_intensity": 1, "raman_active": false, "kinetic_energy": "S 100%"}, {"frequency_cm-1": 250, "symmetry": "Bu (⊥ b)", "relative_intensity": 3, "raman_active": false, "kinetic_energy": "S 95%"}, {"frequency_cm-1": 259, "symmetry": "Ag", "relative_intensity": null, "raman_active": true, "kinetic_energy": "S 98%"}, {"frequency_cm-1": 271, "symmetry": "Ag", "relative_intensity": null, "raman_active": true, "kinetic_energy": "S 94%"}, {"frequency_cm-1": 277, "symmetry": "Bu (⊥ b)", "relative_intensity": 3, "raman_active": false, "kinetic_energy": "S 94%"}, {"frequency_cm-1": 285, "symmetry": "Ag", "relative_intensity": null, "raman_active": true, "kinetic_energy": "S 98%"}, {"frequency_cm-1": 294, "symmetry": "Bu (⊥ b)", "relative_intensity": 0, "raman_active": false, "kinetic_energy": "S 91%"}, {"frequency_cm-1": 296, "symmetry": "Bu (⊥ b)", "relative_intensity": 4, "raman_active": false, "kinetic_energy": "S 72%, Mn 27%", "motion": "stretches Mn–S"}]}, "ground_state": {"method": "r²SCAN+rVV10", "program": "dft", "energy_above_hull_meV_per_atom": 5, "magnetic_order": "antiferromagnetic"}, "notes_on_the_results": {"notes": ["Those differ slightly, which adds to the error of any difference between the runs, and can by itself fail a check.", "HSE06 gave no electronic permittivity. One of its runs stopped before its end. So PBEsol stood in for HSE06, with a U of 3.9 eV on Mn. In our tests PBEsol+U's value was 8 to 34% above HSE06's in seven magnets, and 81% in one with a narrow gap, so it doesn't compare well with another crystal's in HSE06.", "The Born charges, as means over directions and each element's atoms, are 5.44 for Bi, 2.92 for Mn and −3.52 for S. A line's dipole needn't follow from the mean Born charges, since their principal values run from 4.09 to 6.97 for Bi, from 1.75 to 4.07 for Mn and from −6.37 to −1.23 for S.", "Spin–orbit coupling more than halves the gap in r²SCAN+rVV10, so these values, which leave it out, may be far off.", "The remaining notes are on the crystal's structure and ground state.", "The crystal's relaxation began in space group Cm with 12 atoms in the primitive cell, and ended within 0.03 Å of the higher symmetry of space group C2/m."]}, "run_times": {"this_property": ["r²SCAN+rVV10 finite-difference Γ-point phonons with their ground state (24 atoms, 48 k-points, spin-polarised): 51 min on 16 vCPUs (Intel Xeon).", "r²SCAN+rVV10 single point with Berry-phase polarisation, 73 runs (24 atoms, 120 k-points, spin-polarised): 55 s to 3.5 min each on 16 vCPUs, summing to 2.8 h.", "HSE06 single point (24 atoms, 18 k-points, spin-polarised): 1.7 min on 16 vCPUs (Intel Xeon).", "HSE06 DFPT permittivity and Born charges with their ground state, unfinished (24 atoms, 18 k-points, spin-polarised): 10 h on 32 vCPUs (Intel Xeon).", "PBEsol+U single point, 2 runs (24 atoms, spin-polarised): 5 s (18 k-points) and 53 s (90 k-points) on 16 vCPUs.", "PBEsol+U single point with band energies, 2 runs (24 atoms, 90 k-points, spin-polarised): 1.9 min (bands at 45 k-points) and 4.5 min (bands at 130 k-points) on 16 vCPUs (Intel Xeon).", "PBEsol+U DFPT permittivity and Born charges with their ground state (24 atoms, 48 k-points, 90-point k-mesh for the density and further k-points of its own for the field's response, spin-polarised): 7.3 min on 32 vCPUs (Intel Xeon).", "r²SCAN+rVV10 finite-difference Γ-point phonons with their ground state (24 atoms, 168 k-points, spin-polarised): 11 h on 16 vCPUs (Intel Xeon).", "Together these used 563 vCPU-hours."]}}